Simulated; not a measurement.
{"formula": "BaTe2", "space_group": "I4/mcm", "property": "phonon spectrum", "method": {"name": "harmonic phonons by finite displacements in r²SCAN+rVV10", "program": "The DFT code for the forces and phonopy 4.13 for the interpolation, with our own scripts for the force constants and sums", "known_error": "In our tests of r²SCAN on insulators without moments, the highest optical frequency at Γ, without any longitudinal shift, was typically 1.3% from the measured one (91 crystals) and the entropy at 298 K 1.2% (62), with nine in ten within about 6 and 4%, but one soft polar mode was 30% too low."}, "notes": ["The force constants are from frozen waves at 4 distinct wavevectors, on a superlattice that is at least 13 Å across.", "The LO–TO splitting is from Born charges and ε∞ found by perturbation theory with r²SCAN.", "The sums over the modes are given whether or not the crystal survives to each temperature, and leave out anharmonicity and thermal expansion.", "An instability between the calculated wavevectors could be missed, as could a weak one to a uniform strain.", "The Debye temperature is that of a Debye spectrum with the same mean frequency, and can lie far from the usual one, which rests on the sound waves.", "The dispersion's lines are in the reciprocal axes of the conventional cell, and run from Γ up to the wave that doubles the primitive cell. A point with * is interpolated, which is least sure for the lowest branches, and can make a real mode imaginary. At ζ = 0 the longitudinal modes have their shift for that direction.", "Wavevectors q are in the reciprocal axes of the conventional cell.", "The values leave out spin–orbit coupling.", "The remaining notes are on the crystal's structure and ground state.", "Without spin–orbit coupling, a narrow gap in r²SCAN+rVV10 of a compound of Sb, Te, Hg or Tl can be too wide as well as too narrow."], "caution": "The crystal's structure or ground state is in some doubt; see the notes after the results.", "values": {"has_imaginary_modes": false, "highest_frequency_cm-1": 181, "optical_frequencies_at_gamma_cm-1": [15, 44, 44, 63, 63, 69, 99, 104, 106, 106, 107, 107, 111, 174, 181], "frequencies_at_zone_boundary_cm-1": {"q = (1/2, 1/2, 0)": [30, 37, 40, 44, 54, 64, 65, 74, 83, 84, 87, 100, 100, 104, 108, 114, 176, 176], "q = (1/2, 0, 1/2)": [35, 35, 45, 45, 59, 59, 76, 76, 82, 82, 92, 92, 101, 101, 111, 111, 177, 177], "q = (0, 0, 1)": [45, 45, 67, 69, 69, 69, 74, 74, 77, 79, 85, 85, 97, 97, 101, 120, 175, 180]}, "dispersion_cm-1": {"(ζ, 0, 0)": {"ζ = 0": [0, 0, 0, 15, 44, 44, 63, 63, 69, 99, 104, 106, 107, 107, 111, 124, 174, 181], "ζ = 1/4*": [22, 24, 36, 36, 44, 47, 57, 60, 73, 96, 98, 104, 106, 106, 113, 121, 175, 180], "ζ = 1/2*": [42, 43, 44, 51, 54, 59, 62, 65, 78, 87, 89, 95, 102, 105, 110, 116, 177, 177], "ζ = 3/4*": [40, 44, 61, 62, 63, 67, 69, 81, 81, 84, 85, 87, 93, 98, 105, 118, 175, 179], "ζ = 1": [45, 45, 67, 69, 69, 69, 74, 74, 77, 79, 85, 85, 97, 97, 101, 120, 175, 180]}, "(ζ, ζ, 0)": {"ζ = 0": [0, 0, 0, 15, 44, 44, 63, 63, 69, 99, 104, 106, 107, 107, 111, 124, 174, 181], "ζ = 1/8*": [11, 16, 27, 29, 42, 47, 61, 61, 71, 97, 99, 105, 107, 107, 112, 122, 174, 181], "ζ = 1/4*": [22, 30, 40, 42, 50, 56, 58, 59, 73, 92, 96, 99, 106, 107, 114, 117, 175, 179], "ζ = 3/8*": [28, 37, 43, 45, 46, 62, 66, 69, 77, 86, 90, 97, 104, 107, 110, 115, 176, 177], "ζ = 1/2": [30, 37, 40, 44, 54, 64, 65, 74, 83, 84, 87, 100, 100, 104, 108, 114, 176, 176]}, "(0, 0, ζ)": {"ζ = 0": [0, 0, 0, 15, 44, 44, 63, 63, 69, 104, 106, 106, 107, 107, 111, 130, 174, 181], "ζ = 1/4*": [16, 16, 24, 27, 46, 46, 65, 65, 69, 103, 103, 104, 107, 107, 108, 129, 174, 181], "ζ = 1/2*": [31, 31, 40, 52, 52, 52, 69, 71, 71, 95, 95, 100, 104, 104, 104, 126, 174, 181], "ζ = 3/4*": [42, 42, 56, 59, 59, 67, 70, 79, 79, 85, 85, 89, 100, 100, 102, 122, 175, 180], "ζ = 1": [45, 45, 67, 69, 69, 69, 74, 74, 77, 79, 85, 85, 97, 97, 101, 120, 175, 180]}}, "density_of_states": {"bin_width_cm-1": 10, "percent_of_modes": [0, 0, 2, 8, 12, 8, 9, 10, 8, 11, 15, 6, 1, 0, 0, 0, 0, 10, 1]}, "mean_frequency_cm-1": 86, "mean_frequency_by_element_cm-1": {"Ba": 83, "Te": 88}, "debye_temperature_of_the_mean_frequency_K": 165, "widest_gap_cm-1": 44, "branch_groups": [{"branches": 16, "range_cm-1": [0, 130], "kinetic_energy_percent": {"Te": 63, "Ba": 37}}, {"branches": 2, "range_cm-1": [174, 181], "kinetic_energy_percent": {"Te": 100}}], "zero_point_energy_meV_per_atom": 16.0, "vibrational_free_energy_meV_per_atom": {"50 K": 14, "100 K": 5, "200 K": -30, "298 K": -76, "600 K": -262, "1000 K": -569}, "vibrational_entropy_J_per_K_mol_atoms": {"50 K": 11.1, "100 K": 24.2, "200 K": 40.2, "298 K": 49.9, "600 K": 67.2, "1000 K": 79.9}, "isochoric_heat_capacity_J_per_K_mol_atoms": {"50 K": 15.6, "100 K": 21.6, "200 K": 24.0, "298 K": 24.5, "600 K": 24.8, "1000 K": 24.9}, "isochoric_specific_heat_at_298_K_J_per_g_K": 0.187, "mean_on_site_force_constant_N_per_m": {"Ba": 61, "Te": 74}, "rms_displacement_along_one_axis_at_298_K_Å": {"Ba": 0.12, "Te": 0.129}, "rms_displacement_along_one_axis_at_0_K_Å": {"Ba": 0.042, "Te": 0.044}, "rms_displacement_by_axis_at_298_K_Å": {"Ba": {"c": 0.113, "perpendicular to c": 0.123}, "Te": {"c": 0.13, "perpendicular to c": 0.129}}}, "structure": {"cell": {"a": 7.204, "c": 8.925}, "sites": [["Ba", "4a", 0, 0, 0.25], ["Te", "8h", 0.1368, 0.6368, 0]], "relaxed_in": "r²SCAN+rVV10", "starting_structure": "a calculated one from the Materials Project"}, "ground_state": {"method": "r²SCAN+rVV10", "program": "dft", "energy_above_hull_meV_per_atom": 0, "magnetic_order": "none"}, "notes_on_the_results": {"notes": ["The optical frequencies at Γ are without the shift of the longitudinal modes, which takes none above the highest.", "The zone's boundary is listed only where a wave doubles the cell. The softest mode there has 55% of its kinetic energy on Ba and 45% on Te, and moves the atoms mostly perpendicular to c.", "The remaining notes are on the crystal's structure and ground state.", "Learned potentials relaxed some other structures of this formula and put them higher, and DFT didn't calculate them, so one may still be lower."]}, "run_times": {"this_property": ["r²SCAN+rVV10 single point (6 atoms, 6×6×6 k-mesh): 16 s on 4 vCPUs (AMD EPYC).", "r²SCAN+rVV10 single point, 14 runs: from 10 s (6 atoms, 6×6×6 k-mesh) to 26 s (12 atoms, 108 k-points) on 16 vCPUs (AMD EPYC), summing to 4.5 min.", "r²SCAN DFPT permittivity and Born charges with their ground state (6 atoms, 75 k-points, 7×7×7 k-mesh for the density and further k-points of its own for the field's response): 83 s on 4 vCPUs (AMD EPYC).", "phonopy, phonon spectrum and thermal properties from given force constants (6 atoms): 2 s on 4 vCPUs (AMD EPYC).", "phonopy, phonon density of states from given force constants (6 atoms): 2 s on 4 vCPUs (AMD EPYC).", "phonopy, phonon dispersion from given force constants (6 atoms): 1 s on 4 vCPUs (AMD EPYC).", "Together these used 79 vCPU-minutes."]}}